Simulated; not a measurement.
{"formula": "BaTe2F10", "space_group": "C2/c", "property": "point defect", "of": {"defect": "F vacancy", "site": ["F", "8f", 0.1676, 0.0968, 0.4625]}, "method": {"name": "HSE06 supercell at one k-point, with the atoms held where r²SCAN+rVV10 left them after a search in PBEsol, and corrected for its size", "program": "VASP 6.6.1, with our DFT code for the band gap and the permittivities, and pydefect 0.10.1 for the correction", "known_error": "Seven anion vacancies' levels were 0.5 eV from measured ones on average."}, "notes": ["Charges from +1 to −1 were calculated, in a supercell of 78 atoms whose images lie 10.0 Å apart. There, at one mean-value k-point, away from Γ, VASP relaxed ten defect structures with PBEsol, and then, with r²SCAN+rVV10, the best at each charge that the defect held. A relaxation stops, often at its first step in the second functional, once it is predicted to gain under 4 meV more in the first or 8 meV in the second, and that gain is counted. One that runs out of steps may have up to 50 meV left. The size correction (after Kumagai and Oba) uses a static permittivity of 6.4 to 10.0 by axis. Of three sites it is on the one that is lowest at a charge of +1, by 0.00 and 0.12 eV in PBEsol. Its other charges were started only there, and on another site its levels may differ. Of the five sites that F has, only three were calculated.", "The remaining notes are on the crystal's structure and ground state.", "The gap of a halide in r²SCAN+rVV10 is typically 25 to 35% too narrow, by our tests."], "caution": "Some of these results are doubtful; see the notes after them.", "values": {"host_band_gap_eV": 6.56, "stable_charges": [1, -1], "further_charges_may_be_stable": true, "transition_levels": [{"charges": "+1/-1", "above_valence_band_eV": 4.03, "below_conduction_band_eV": 2.53}]}, "structure": {"cell": {"a": 17.112, "b": 4.816, "c": 9.992, "beta": 111.54}, "sites": [["Ba", "4e", 0, 0.04, 0.25], ["Te", "8f", 0.1606, 0.452, 0.5642], ["F", "8f", 0.061, 0.2538, 0.555], ["F", "8f", 0.0737, 0.4389, 0.8695], ["F", "8f", 0.1094, 0.2747, 0.1522], ["F", "8f", 0.1676, 0.0968, 0.4625], ["F", "8f", 0.2024, 0.2612, 0.7485]], "relaxed_in": "r²SCAN+rVV10", "starting_structure": "a calculated one from the Materials Project"}, "ground_state": {"method": "r²SCAN+rVV10", "program": "our DFT code", "energy_above_hull_meV_per_atom": 0, "magnetic_order": "none"}, "notes_on_the_results": {"notes": ["VASP then ran HSE06 on three of the defect's structures and on the perfect cell, with the atoms held. Those are the states that were stable in r²SCAN or might become so, and the hybrid hasn't tested any other charge. The valence-band top is the perfect cell's highest level, moved by r²SCAN's step from its k-point to the true top, and the gap of 6.6 eV is HSE06's by our DFT code. These values leave out spin–orbit coupling, which narrows the ground state's gap by 0.10 eV.", "As the Fermi level rises through the gap, the defect's charge goes from +1 to −1. (+1/−1) lies 4.03 eV above the valence-band top and 2.53 eV below the conduction-band bottom. It takes more than one electron at once, but there the charge 0 lies 0.04 eV higher, so near that a negative U isn't shown.", "Counting from the valence-band top, the study from r²SCAN+rVV10's energies, in the same gap, has (+1/−1) at 3.88 eV.", "At a charge of +1, one F atom nearby moves 2.3 Å, into the empty site (so that the vacancy is then on that atom's site), and then has 1 Te at 1.96 Å. At a charge of −1, one F atom nearby moves 2.5 Å, into the empty site (so that the vacancy is then on that atom's site), and then has 1 Te at 2.23 Å and 1 Ba at 2.72 Å.", "At a charge of −1, HSE06 leaves a force of 1.0 eV/Å, net of any in the perfect cell, on an atom, so that state might gain up to some tenths of an eV by relaxing.", "At a charge of +1 and −1 the vacancy has moved from the site that is named to a neighbouring one, which may be of another kind. Only the nearest neighbours are listed, so longer bonds may be left out.", "HSE06 often makes so wide a gap too narrow, by a few tenths of an eV or, in the widest, by over 2 eV, so levels may lie further from one edge or both than is given, and one just inside the true gap may be missed."]}, "run_times": {"this_property": ["Our DFT code, r²SCAN single point (26 atoms, 30 k-points): 13 s on 4 vCPUs (AMD EPYC).", "Our DFT code, r²SCAN single point (26 atoms, 108 k-points): 18 s on 16 vCPUs (AMD EPYC).", "Our DFT code, r²SCAN single point with band energies, 3 runs (26 atoms, 30 k-points): from 12 s (bands at 33 k-points) to 14 s (bands at 67 k-points) on 16 vCPUs (AMD EPYC), summing to 39 s.", "Our DFT code, HSE06 single point with band energies (26 atoms, 16 k-points, bands at 4 k-points): 2.2 min on 16 vCPUs (AMD EPYC).", "Our DFT code, r²SCAN single point with band energies (26 atoms, 60 k-points, bands at 4 k-points): 23 s on 4 vCPUs (Intel Xeon 6975P-C).", "Our DFT code, r²SCAN DFPT Γ-point phonons, permittivity and Born charges with their ground state (26 atoms, 30 k-points, further k-points of its own for the field's response): 77 s on 16 vCPUs (AMD EPYC).", "pydefect, finite-size charge corrections, 11 runs: 2 to 4 s each on 4 vCPUs, summing to 26 s.", "Its runs, timed or not, include those on the perfect crystal, and the semilocal search for the defect's structures."]}}